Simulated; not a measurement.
{"formula": "Na2UF6", "space_group": "P321", "property": "phonon spectrum", "method": {"name": "harmonic phonons by finite displacements in r²SCAN+U", "program": "Our DFT code for the forces and phonopy 4.13 for the interpolation, with our own scripts for the force constants and sums", "known_error": "In our tests of r²SCAN, 11 of 136 crystals with a measured structure had an imaginary mode, and in 7 crystals whose lowest mode was at 20i to 73i cm⁻¹, VASP's lay within 9 cm⁻¹ of it."}, "notes": ["The force constants are from frozen waves at 6 distinct wavevectors, on a superlattice that is at least 7 Å across.", "Its magnetic state has less symmetry than its space group, as has any distortion that comes with it, which can split modes, and where it makes two kinds of one named point, the softer is listed.", "The LO–TO splitting is from Born charges and ε∞ found by perturbation theory in our DFT code with PBEsol+U, on the crystal as relaxed in PBEsol+U, with a U of 4 eV on uranium, so the longitudinal modes and the highest frequency are less sure than the rest.", "The optical frequencies at Γ are without the shift of the longitudinal modes.", "The zone's boundary is listed only where a wave doubles the cell.", "The dispersion's lines are in the reciprocal axes of the conventional cell, and run from Γ up to the wave that doubles the primitive cell. A point with * is interpolated, which is least sure for the lowest branches, and can make a real mode imaginary. At ζ = 0 the longitudinal modes have their shift for that direction. On a superlattice under 10 Å across, a low mode with * can be off by half or more, as one was in our test of HfVGe. The moments make some equivalent directions unlike. Each line is only one of those, and its indices don't say which.", "A negative frequency is an imaginary one.", "The vibrations are calculated without spin–orbit coupling, which can shift them with such heavy atoms.", "The remaining notes are on the crystal's structure and ground state.", "A real form can lie above another if it is made at high pressure or temperature. DFT can also misrank two forms, as r²SCAN puts rutile above anatase, and hcp Co above bcc.", "The ground state's moments on uranium are the spins alone, without the orbital moments that spin–orbit coupling brings. The real moments on uranium, and their order, may be quite different, or they may vanish.", "In our tests on UO₂, CeO₂ and CeF₃, the gap in r²SCAN+U was about 1 to 3 eV too narrow (against the measured gaps in Chen and Kaltsoyannis, J. Phys. Chem. C 126, 11426, 2022; Lukens et al., Chemical Science, 2023; and Itoh et al., Journal of Luminescence, 2009).", "With spin–orbit coupling a gap in r²SCAN+U is usually too narrow, so it needn't be nearer the real one than the gap without.", "r²SCAN+U can choose the wrong magnetic order, or give one to a crystal that really has none."], "caution": "Some of these results are doubtful; see the notes after them.", "structure": {"cell": {"a": 5.935, "c": 3.744}, "sites": [["Na", "2d", "1/3", "2/3", 0.4282], ["U", "1a", 0, 0, 0], ["F", "3e", 0.6241, 0, 0], ["F", "3f", 0.2526, 0, 0.5]], "relaxed_in": "r²SCAN+U (U = 1 eV on uranium)", "starting_structure": "a calculated one from the Materials Project"}, "values": {"has_imaginary_modes": true, "most_imaginary_frequency_cm-1": -74, "most_imaginary_at": "A", "highest_frequency_cm-1": 483, "optical_frequencies_at_gamma_cm-1": [42, 65, 84, 132, 147, 147, 161, 198, 200, 213, 217, 227, 231, 278, 281, 284, 294, 314, 335, 339, 346, 363, 372, 470], "highest_longitudinal_frequency_at_gamma_cm-1": 478, "frequencies_at_zone_boundary_cm-1": {"A": [-74, 73, 77, 94, 106, 121, 131, 137, 164, 192, 195, 211, 227, 228, 229, 239, 264, 276, 292, 294, 329, 358, 363, 363, 380, 394, 461], "L": [-72, 52, 81, 97, 117, 130, 141, 152, 156, 169, 170, 196, 196, 231, 258, 264, 265, 276, 293, 312, 329, 334, 348, 367, 380, 382, 482], "M": [-26, 46, 48, 66, 78, 89, 137, 148, 152, 164, 185, 194, 200, 217, 252, 254, 280, 289, 290, 295, 301, 329, 336, 378, 410, 449, 483]}, "dispersion_cm-1": {"(ζ, 0, 0)": {"ζ = 0": [0, 0, 0, 43, 65, 94, 132, 147, 158, 164, 198, 202, 215, 221, 228, 235, 279, 283, 285, 314, 329, 338, 345, 351, 364, 463, 474], "ζ = 1/4*": [-9, 34, 37, 56, 66, 88, 124, 143, 155, 171, 191, 196, 205, 216, 241, 244, 280, 285, 287, 308, 311, 329, 342, 370, 385, 457, 479], "ζ = 5/12*": [-20, 44, 48, 62, 77, 80, 108, 147, 153, 177, 187, 195, 201, 209, 251, 252, 278, 285, 287, 294, 309, 330, 342, 378, 398, 453, 481], "ζ = 1/2": [-20, 46, 49, 62, 78, 79, 105, 148, 153, 179, 189, 194, 201, 208, 252, 254, 277, 286, 286, 293, 308, 330, 342, 379, 400, 453, 481]}, "(ζ, ζ, 0)": {"ζ = 0": [0, 0, 0, 44, 65, 105, 132, 147, 159, 174, 199, 201, 214, 225, 227, 245, 278, 284, 289, 312, 328, 336, 345, 351, 368, 450, 471], "ζ = 1/3*": [17, 41, 54, 64, 72, 72, 112, 150, 163, 179, 182, 194, 199, 217, 240, 261, 274, 287, 288, 295, 303, 331, 334, 389, 426, 434, 479], "ζ = 1/2": [-20, 46, 49, 62, 78, 79, 105, 148, 153, 179, 189, 194, 201, 208, 252, 254, 277, 286, 286, 293, 308, 330, 342, 379, 400, 453, 481]}, "(0, 0, ζ)": {"ζ = 0": [0, 0, 0, 65, 69, 104, 146, 147, 151, 198, 200, 213, 216, 227, 230, 262, 278, 283, 289, 294, 335, 339, 346, 363, 372, 434, 470], "ζ = 1/4*": [-41, 40, 63, 98, 105, 113, 125, 149, 168, 177, 200, 207, 212, 225, 234, 259, 262, 275, 289, 294, 333, 347, 354, 364, 374, 423, 466], "ζ = 1/2": [-74, 73, 77, 94, 106, 121, 131, 137, 164, 192, 195, 211, 227, 228, 229, 239, 264, 276, 292, 294, 329, 358, 363, 363, 380, 394, 461]}}, "density_of_states": {"bin_width_cm-1": 25, "percent_of_modes": [1, 3, 5, 6, 5, 7, 7, 8, 7, 4, 7, 9, 6, 6, 4, 5, 2, 2, 1, 3], "percent_imaginary": 2.6}, "mean_frequency_cm-1": null, "zero_point_energy_meV_per_atom": null, "vibrational_entropy_J_per_K_mol_atoms": null, "isochoric_heat_capacity_J_per_K_mol_atoms": null}, "ground_state": {"method": "r²SCAN+U", "program": "our DFT code", "energy_above_hull_meV_per_atom": 18, "magnetic_order": "antiferromagnetic"}, "notes_on_the_results": {"notes": ["There are imaginary modes at 5 of the 6 wavevectors that were calculated. The lowest calculated mode is 74i cm⁻¹ at A. It has 56% of its kinetic energy on F and 43% on U, and moves the atoms mostly perpendicular to c. F moves furthest. So the crystal would distort at 0 K, unless zero-point motion prevents it. Heat can make such a structure stable, which harmonic phonons can't show.", "The sums over the modes don't count as values, since they need every mode to be real. With every imaginary mode, which is 2.6% of all, taken as a real one of the same size, the sums over the zone give a mean frequency of 228 cm⁻¹, a zero-point energy of 42.4 meV per atom, and at 298 K an entropy of 28.7 and a heat capacity of 22.1 J/(K·mol of atoms).", "The forces are those of its calculated antiferromagnetic order at 0 K.", "Its d or f orbitals are ordered, and how its modes split depends on which of their states the search found.", "The remaining notes are on the crystal's structure and ground state.", "The crystal lies 18 meV per atom above another structure of this formula, a measured one (COD 1001038) in space group P3.", "An order of the f orbitals strains the crystal by up to 0.7% and shifts atoms by up to 0.02 Å, which is averaged out in the structure that is given."]}, "run_times": {"this_property": ["Our DFT code, r²SCAN+U single point, 128 runs (spin-polarised): from 37 s (18 atoms, 96 k-points) to 7.5 min (36 atoms, 48 k-points) on 16 vCPUs, summing to 8.2 h.", "Our DFT code, PBEsol+U single point, 4 runs (18 atoms, spin-polarised): from 10 s (24 k-points, light settings) to 46 s (48 k-points) on 4 vCPUs (AMD EPYC), summing to 82 s.", "Our DFT code, PBEsol+U search for the lowest filling of the orbitals, 2 runs (18 atoms, 16 k-points, spin-polarised, light settings): 8 to 52 s each on 4 vCPUs (AMD EPYC).", "Our DFT code, PBEsol+U relaxation, 2 runs (18 atoms, spin-polarised): 32 s (48 k-points, 8 steps) and 43 s (160 k-points, 2 steps) on 16 vCPUs (AMD EPYC).", "Our DFT code, PBEsol+U single point with band energies, 2 runs (18 atoms, 160 k-points, spin-polarised): 24 s (bands at 24 k-points) and 36 s (bands at 91 k-points) on 16 vCPUs (AMD EPYC).", "Our DFT code, PBEsol+U DFPT permittivity and Born charges with their ground state (18 atoms, 36 k-points, spin-polarised): 2.5 min on 16 vCPUs (AMD EPYC).", "phonopy, phonon spectrum and thermal properties from given force constants (9 atoms): 3 s on 4 vCPUs (AMD EPYC).", "phonopy, phonon density of states from given force constants (9 atoms): 3 s on 4 vCPUs (AMD EPYC).", "phonopy, phonon dispersion from given force constants (9 atoms): 2 s on 4 vCPUs (AMD EPYC).", "Together these used 133 vCPU-hours."]}}